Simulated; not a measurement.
{"formula": "Mg2InSn3", "space_group": "Cmmm", "property": "plasma frequency and Fermi velocity", "method": {"name": "r²SCAN", "program": "The DFT code and BoltzTraP2 26.3.1", "known_error": "In our tests on 28 metals, its plasma frequencies missed the measured ones by 13% in the median and were mostly too high, most of all in the magnets Fe and FeSn, at 1.7 and 2.6 times the measured."}, "notes": ["BoltzTraP2 interpolated the bands from 1625 irreducible k-points. The sums over the Fermi surface are at 300 K, without spin–orbit coupling. The plasma frequency is Drude's, unscreened. All electrons are taken to have one mean free path λ, which isn't calculated. Correlations that make electrons heavier are left out.", "The remaining notes are on the crystal's structure and ground state.", "r²SCAN puts grey tin, the reference for Sn, about 0.1 eV per atom too far below white tin, the metal (against the real difference in Mehl et al., arXiv:2010.07168). So a metal's formation energy can be about 0.1 eV too high for each Sn atom, as our fit to measured intermetallics also finds, with a wide scatter. That changes its energy above the hull only where elemental Sn is a competing phase."], "values": {"plasma_frequency_eV": 7.86, "rms_fermi_velocity_1e5_m_per_s": 11.8, "resistivity_times_mean_free_path_1e-16_ohm_m2": 9.81, "lowest_plasma_frequency_eV": 7.17, "highest_plasma_frequency_eV": 8.29, "resistivity_times_mean_free_path_along_best_axis_1e-16_ohm_m2": 9.17, "resistivity_times_mean_free_path_along_worst_axis_1e-16_ohm_m2": 11.0}, "structure": {"cell": {"a": 4.445, "b": 15.258, "c": 4.359}, "sites": [["Mg", "4i", 0, 0.3342, 0], ["In", "2a", 0, 0, 0], ["Sn", "2c", 0.5, 0, 0.5], ["Sn", "4j", 0, 0.1744, 0.5]], "relaxed_in": "r²SCAN", "starting_structure": "a calculated one from the Alexandria database"}, "ground_state": {"method": "r²SCAN", "program": "dft", "energy_above_hull_meV_per_atom": 129, "magnetic_order": "none"}, "notes_on_the_results": {"notes": ["The plasma frequency is 8.29 eV along a, 8.07 along b and 7.17 along c, with a root mean square of 7.86. On their own k-mesh, these sums have 0.42 states per eV and atom at the Fermi level.", "The resistivity times λ is 9.17 × 10⁻¹⁶ Ω m² along a, 9.42 along b and 11.0 along c, with a harmonic mean of 9.81."]}, "run_times": {"this_property": ["r²SCAN single point with band energies (6 atoms, 336 k-points, bands at 102 k-points): 22 s on 4 vCPUs (Intel Xeon).", "r²SCAN single point with band energies, 6 runs (6 atoms, 336 k-points): from 11 s (bands at 240 k-points) to 36 s (bands at 320 k-points) on 16 vCPUs (Intel Xeon), summing to 2.1 min.", "BoltzTraP2, band interpolation and Boltzmann transport, 4 runs (6 atoms): from 14 s (6 bands, 240 irreducible k-points) to 26 s (7 bands, 1,625 irreducible k-points) on 4 vCPUs (AMD EPYC), summing to 72 s.", "Together these used 40 vCPU-minutes."]}}